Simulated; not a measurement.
{"formula": "Ga2Se3", "space_group": "Cc", "property": "relaxed structure and ground state", "method": {"name": "r²SCAN+D3", "program": "dft", "in_general": "The crystal is relaxed with density functional theory in a plane-wave PAW code, using r²SCAN+D3, with spin. That is r²SCAN, a meta-GGA functional, with the D3(BJ) correction for dispersion forces. DFT starts from a learned potential's guess (PET-MAD or PET-OMat) where that lies near the starting structure, and from the starting structure too where the guess goes far. A few collinear magnetic orders are tried wherever a moment survives, and the relaxation keeps the starting symmetry unless such an order lowers it. All this is at 0 K, for perfectly ordered crystals, without zero-point energy, spin–orbit coupling or a Hubbard U. D3 adds an attraction between pairs of atoms, whose strength goes by their elements and their numbers of neighbours. It is used with Becke–Johnson damping and without its three-body term. D4 has one, but its pair terms differ too, since they depend on charges and have other fitted numbers. In the binding between layers, chains or molecules, that difference outweighed the triples in about half of 38 crystals that we compared. For some elements the pairs' strength can change abruptly with the number of neighbours, which put steps of up to 75 meV per atom in the energies of their measured crystals as we scaled the cells. Such steps turned up with Cr, Mn, Fe, Co, Ni, Ge, Mo, Tc, Ru, Pd, In, Sn, W, Re, Tl and Pb, though seldom with some of them."}, "values": {"volume_Å3_per_atom": 24.62, "density_g_per_cm3": 5.08, "formation_energy_eV_per_atom": -0.7, "band_gap_eV": 1.67, "least_direct_gap_eV": 1.67, "magnetic_order": "none"}, "structure": {"cell": {"a": 6.675, "b": 11.702, "c": 6.656, "beta": 108.74}, "sites": [["Ga", "4a", 0, 0.0851, 0], ["Ga", "4a", 0.0314, 0.252, 0.5034], ["Se", "4a", 0.132, 0.4168, 0.3617], ["Se", "4a", 0.1432, 0.2588, 0.8906], ["Se", "4a", 0.1655, 0.0784, 0.3861]], "relaxed_in": "r²SCAN+D3", "starting_structure": "a measured one from the Crystallography Open Database", "before_relaxation": {"space_group": "Cc", "cell": {"a": 6.66, "b": 11.65, "c": 6.66, "beta": 108.12}, "sites": [["Ga", "4a", 0, 0.0798, 0], ["Ga", "4a", 0.0301, 0.2568, 0.5033], ["Se", "4a", 0.1312, 0.4207, 0.3632], ["Se", "4a", 0.1411, 0.2572, 0.8927], ["Se", "4a", 0.1678, 0.0818, 0.3884]]}}, "measured": ["Measured at an unlisted temperature: a = 6.660 Å, b = 11.650 Å, c = 6.660 Å and β = 108.12° (Acta Crystallographica C 39, 968, 1983; COD 2020137). The relaxed volume is 0.2% larger. In the measured cell, the relaxed fractional coordinates put every atom within 0.07 Å of its measured place."], "notes_on_the_results": {"notes": ["Relaxed Ga₂Se₃: space group Cc, 10 atoms in the primitive cell, 24.62 Å³ per atom, 5.08 g/cm³", "Neighbours: Ga1 has 4 Se (1 at 2.33 and 3 at 2.45 Å) [GaSe₄ tetrahedron, angles 102 to 118°]. Ga2 has 4 Se at 2.34 to 2.46 Å [GaSe₄ tetrahedron, angles 105 to 112°]. Se1 has 2 Ga at 2.33 and 2.34 Å (104° apart). Se2 has 3 Ga (1 at 2.44, 1 at 2.45 and 1 at 2.46 Å). Se3 has 3 Ga at 2.45 Å. The shortest Ga–Ga distance is 3.67 Å.", "Formation energy: −0.700 eV per atom, from α-Ga (space group Cmce) and trigonal Se (space group P3_121).", "Magnetism: no moments survive from a start with parallel spins.", "Band gap (r²SCAN+D3): 1.67 eV, direct, at Γ."]}, "run_times": {"this_calculation": ["r²SCAN+D3 single point, 2 runs (10 atoms): 27 s (36 k-points, spin-polarised) and 29 s (180 k-points) on 4 vCPUs (AMD EPYC).", "r²SCAN+D3 relaxation (10 atoms, 36 k-points, 5 steps): 17 s on 4 vCPUs (AMD EPYC).", "r²SCAN+D3 single point with band energies (10 atoms, 36 k-points, bands at 97 k-points): 9 s on 16 vCPUs (AMD EPYC).", "r²SCAN+D3 single point with band energies (10 atoms, 36 k-points, bands at 5 k-points): 17 s on 4 vCPUs (Intel Xeon).", "s-dftd3, D3 dispersion energies at several volumes (10 atoms): 1 s on 4 vCPUs (AMD EPYC).", "Together these used 8.5 vCPU-minutes."]}}